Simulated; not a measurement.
{"formula": "Sr2OTe", "space_group": "P4/nmm", "property": "lattice thermal conductivity", "of": {"temperature_K": 300}, "method": {"name": "the phonons' Boltzmann equation with three-phonon, four-phonon and isotope scattering, and wave-like tunnelling between branches, on forces from r²SCAN+rVV10", "program": "The DFT code, phono3py 4.13 and FourPhonon 1.3, with our own scripts for the force constants", "known_error": "In our test of r²SCAN near 300 K on 44 crystals that are bonded in three dimensions, it lay typically 13% above single crystals' measured values and 50% above polycrystals', and one in ten was off by a factor of 2."}, "notes": ["The crystal is taken as perfectly ordered, and any mixing of its elements on one kind of site, as in a solid solution, would usually lower the conductivity, and greatly if their masses differ widely.", "The conductivity is a mean over directions, for the perfect lattice as it is at 0 K, whether or not that survives to this temperature.", "The force constants were fitted to the forces in 90 randomly displaced supercells, with Born charges found by perturbation theory with r²SCAN.", "The strongest bonds set the cubic forces' share, which says little of a loosely held atom.", "The carriers' medians are weighted by the heat that each mode carries, and that of the free path needn't be the product of the other two. These medians follow whichever modes still carry the heat, so more scattering can raise them.", "Branches are counted from the lowest at each wavevector.", "The phonons' mesh has 1,183 wavevectors, and a listed mode's share of the heat is that of all its equivalent wavevectors together. The modes nearest Γ also stand for the longer waves that the mesh misses, so their shares, and those of the lowest frequencies, depend on the mesh.", "Tunnelling between branches is in the conductivity, and is left out of the shares of the heat and of the medians.", "An element's sites are numbered in the order in which the structure lists them.", "Wavevectors q are in the reciprocal axes of the conventional cell.", "The values leave out spin–orbit coupling.", "The remaining notes are on the crystal's structure and ground state.", "The gap in r²SCAN+rVV10 is typically 20 to 30% too narrow, by our tests.", "With spin–orbit coupling a gap in r²SCAN+rVV10 is usually too narrow, so it needn't be nearer the real one than the gap without."], "structure": {"origin_choice": 2, "cell": {"a": 4.76, "c": 9.461}, "sites": [["Sr", "2a", 0.75, 0.25, 0], ["Sr", "2c", 0.25, 0.25, 0.3312], ["O", "2c", 0.25, 0.25, 0.0826], ["Te", "2c", 0.25, 0.25, 0.6928]], "relaxed_in": "r²SCAN+rVV10", "starting_structure": "a calculated one, made by putting other elements into a structure from the Materials Project or the Crystallography Open Database and relaxing it with the learned potential PET-OMat"}, "values": {"conductivity_W_per_m_K": 4.6, "conductivity_by_axis_W_per_m_K": {"a": 5.2, "b": 5.2, "c": 3.4}, "isotopically_pure_conductivity_W_per_m_K": 4.7, "conductivity_in_100_nm_grains_W_per_m_K": 3.5, "conductivity_by_axis_within_one_100_nm_grain_W_per_m_K": {"a": 4.2, "b": 4.2, "c": 2.3}, "frequency_below_which_heat_is_carried_in_100_nm_grains_cm-1": {"50%": 68, "90%": 162}, "percent_of_heat_by_the_lowest_three_branches_in_100_nm_grains": 45, "lattice_thermal_diffusivity_mm2_per_s": 3.2, "isochoric_heat_capacity_MJ_per_m3_K": 1.44, "heat_carriers": {"median_free_path_nm": 18, "median_speed_km_per_s": 1.9, "median_lifetime_ps": 8.8, "percent_of_heat_capacity_that_carries_half_the_heat": 5.2}, "frequency_below_which_heat_is_carried_cm-1": {"50%": 58, "90%": 150}, "percent_of_heat_by_frequency_cm-1": {"0 to 25": 16, "25 to 50": 24, "50 to 75": 25, "75 to 100": 12, "100 to 125": 6, "125 to 150": 7, "150 to 175": 3, "175 to 200": 2, "200 to 225": 1, "over 225": 5}, "percent_of_heat_by_branch": {"1": 20, "2": 18, "3": 16, "4": 8, "5": 6, "6": 3, "7 to 24": 29}, "modes_that_carry_the_most_heat": [{"branch": 1, "at": "q = (1/13, 0, 0)", "equivalent_wavevectors": 4, "frequency_cm-1": 10, "speed_km_per_s": 1.9, "lifetime_ps": 270, "percent_of_heat": 2.8}, {"branch": 3, "at": "q = (1/13, 0, 1/7)", "equivalent_wavevectors": 8, "frequency_cm-1": 27, "speed_km_per_s": 3.6, "lifetime_ps": 37, "percent_of_heat": 2.2}, {"branch": 1, "at": "q = (0, 0, 1/7)", "equivalent_wavevectors": 2, "frequency_cm-1": 9, "speed_km_per_s": 1.8, "lifetime_ps": 380, "percent_of_heat": 1.6}, {"branch": 2, "at": "q = (0, 0, 1/7)", "equivalent_wavevectors": 2, "frequency_cm-1": 9, "speed_km_per_s": 1.8, "lifetime_ps": 380, "percent_of_heat": 1.6}, {"branch": 3, "at": "q = (1/13, 1/13, 1/7)", "equivalent_wavevectors": 8, "frequency_cm-1": 39, "speed_km_per_s": 4.3, "lifetime_ps": 19, "percent_of_heat": 1.5}, {"branch": 3, "at": "q = (1/13, 0, 0)", "equivalent_wavevectors": 4, "frequency_cm-1": 21, "speed_km_per_s": 3.7, "lifetime_ps": 35, "percent_of_heat": 1.4}, {"branch": 2, "at": "q = (2/13, 1/13, 1/7)", "equivalent_wavevectors": 16, "frequency_cm-1": 30, "speed_km_per_s": 2.8, "lifetime_ps": 16, "percent_of_heat": 0.9}, {"branch": 2, "at": "q = (1/13, 0, 1/7)", "equivalent_wavevectors": 8, "frequency_cm-1": 20, "speed_km_per_s": 2.9, "lifetime_ps": 23, "percent_of_heat": 0.9}], "heat_capacity_weighted_anharmonic_linewidth_percent_of_frequency": 2.0, "cubic_forces_at_classical_thermal_displacements_percent_of_harmonic": 18, "four_phonon_percent_of_heat_carrying_phonons_scattering": 14, "tunnelling_percent_of_conductivity": 3}, "ground_state": {"method": "r²SCAN+rVV10", "program": "dft", "energy_above_hull_meV_per_atom": 1, "magnetic_order": "none"}, "notes_on_the_results": {"notes": ["The conductivity would be 18% higher without four-phonon scattering, and 1% lower in the relaxation-time approximation.", "Our own correction for the longest sound waves, which phono3py's mesh samples poorly, gives 7% of the conductivity.", "The grains' walls are taken to scatter every phonon. The conductivity in grains includes 0.15 W/(m K) of tunnelling, which was calculated again with the walls' scattering added to the modes' widths. The values by axis within one grain include tunnelling.", "Tunnelling isn't calculated again for the mean values without four-phonon scattering and with one isotope of each element, but is held at 0.15 W/(m K).", "By the fitted force constants, the lowest optical mode at Γ is 50 cm⁻¹, moving the atoms mostly perpendicular to c, with 64% of its kinetic energy on Te and 35% on Sr (34% on Sr2); and the lowest mode of the waves that double the cell, at Z, is 29 cm⁻¹, moving the atoms mostly perpendicular to c, with 60% of its kinetic energy on Sr (37% on Sr1 and 23% on Sr2) and 34% on Te. Under 40 cm⁻¹ the fit can be off by tens of cm⁻¹, and can hide a weak instability. A mode can be low because its atoms are heavy, so these shares needn't show which atom is held most loosely.", "A separate calculation of its harmonic spectrum, by frozen waves, found no imaginary mode at its own wavevectors."]}, "run_times": {"this_property": ["Drawing of randomly displaced supercells: 1 s on 4 vCPUs (Intel Xeon).", "r²SCAN+rVV10 single point, 38 runs: from 11 s (24 atoms, 2×2×2 k-mesh) to 20 s (32 atoms, 6 k-points) on 4 vCPUs (AMD EPYC), summing to 10 min.", "r²SCAN+rVV10 single point, 56 runs: from 7 s (32 atoms, 2×2×2 k-mesh) to 14 s (40 atoms, 2×2×2 k-mesh) on 16 vCPUs (AMD EPYC), summing to 9.7 min.", "r²SCAN DFPT permittivity and Born charges with their ground state (8 atoms, 64 k-points, further k-points of its own for the field's response): 31 s on 4 vCPUs (Intel Xeon 6975P-C).", "phono3py and FourPhonon, phonon Boltzmann transport with three-phonon scattering and randomly sampled four-phonon processes, after a fit of force constants to given forces (8 atoms, 1,183 three-phonon q-points): 3.2 min on 16 vCPUs (AMD EPYC).", "Together these used 4.2 vCPU-hours."]}}